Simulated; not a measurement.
{"formula": "Ba10Cu5O17", "space_group": "P-1", "property": "surface energy and work function", "of": {"face": "(0 0 1)", "terminations": ["O, with Ba (out of BaO) at 0.15 Å and Cu at 1.40 Å beneath it as cut", "BaO, with O (out of BaO) at 0.33 Å and Cu at 1.25 Å beneath it as cut"]}, "method": {"name": "r²SCAN on a slab", "program": "dft", "known_error": "In our r²SCAN tests on four faces of Fe and Ni, work functions were 0.25 to 1.0 eV too low, and Fe's mean surface energy matched measurement; other magnets' are untested."}, "notes": ["The slab was started in the crystal's magnetic order, and no other was tried at the face.", "The surface stress is rough: in our test on one face of a metal, it went from 0.8 to 1.9 N/m with the mesh and the thickness.", "The moments are sizes, for each element's outermost atoms, however deep those lie. Each is within a sphere whose radius is about 0.4 of its atom's shortest bond, so a change in that bond at the face changes the value by that alone.", "The cut isn't flat, but goes round some atoms.", "The cut breaks 20.4 Ba–O (2.65 to 2.89 Å) and 2.0 Cu–O (2.38 Å) bonds per nm², for the two new faces together.", "The slab's two sides differ, so its energy and stress are their means, and any pair of numbers is in the order of the terminations.", "The slab is bare and stoichiometric. A learned potential (PET-OMat) chose its cut and starting positions, from which r²SCAN relaxed it, with its middle held. A reconstruction may have been missed, and no other thickness was tried.", "The remaining notes are on the crystal's structure and ground state.", "Without a U, r²SCAN can turn an insulating oxide or halide with moments into a metal.", "r²SCAN can give a metal moments that are too large, or that the real one lacks, and can choose the wrong order."], "structure": {"cell": {"a": 5.707, "b": 8.989, "c": 10.693, "alpha": 93.84, "beta": 91.67, "gamma": 107.13}, "sites": [["Ba", "2i", 0.0351, 0.0304, 0.684], ["Ba", "2i", 0.1995, 0.3733, 0.9109], ["Ba", "2i", 0.2185, 0.4288, 0.283], ["Ba", "2i", 0.3956, 0.7729, 0.5127], ["Ba", "2i", 0.4111, 0.8253, 0.882], ["Cu", "1a", 0, 0, 0], ["Cu", "2i", 0.2074, 0.3988, 0.6008], ["Cu", "2i", 0.3831, 0.7929, 0.206], ["O", "1h", 0.5, 0.5, 0.5], ["O", "2i", 0.0774, 0.6917, 0.3072], ["O", "2i", 0.0884, 0.1759, 0.1161], ["O", "2i", 0.0988, 0.2291, 0.4747], ["O", "2i", 0.2786, 0.0854, 0.914], ["O", "2i", 0.28, 0.5842, 0.711], ["O", "2i", 0.2849, 0.632, 0.0748], ["O", "2i", 0.4107, 0.2968, 0.7036], ["O", "2i", 0.4524, 0.9812, 0.3089]], "relaxed_in": "r²SCAN", "starting_structure": "a calculated one from the Materials Project", "slab": {"atoms": 64, "thickness_A": 10.7, "surface_cell": {"a": 8.99, "b": 11.41, "gamma": 72.9}}}, "values": {"mean_surface_energy_J_per_m2": 0.79, "work_function_eV": [2.79, 3.55], "mean_tensile_surface_stress_averaged_over_directions_N_per_m": 0.4, "outer_atoms_move_out_from_slab_middle_A": [{"O": -0.13}, {"O": -0.27, "Ba": -0.06}], "moment_within_spheres_of_topmost_atoms_μB": [{"Cu": 0.33}, {"Cu": 0.0}], "their_moment_within_spheres_in_the_crystal_μB": [{"Cu": 0.35}, {"Cu": 0.01}]}, "ground_state": {"method": "r²SCAN", "program": "dft", "energy_above_hull_meV_per_atom": 40, "magnetic_order": "antiferromagnetic"}, "notes_on_the_results": {"notes": ["The slab has a gap of 0.16 eV, at whose middle the Fermi level is taken.", "Another cut of this face gives 0.89 J/m²."]}, "run_times": {"this_property": ["The learned potential PET-OMat, first guess at the structure, which DFT may not use (64 atoms): 14 s on 4 vCPUs (AMD EPYC).", "The learned potential PET-OMat, screening and relaxations of candidate slabs, 5 runs: from 9 s (at most 96 atoms) to 2.4 min (at most 150 atoms, 4 faces) on 16 vCPUs, summing to 8.3 min.", "r²SCAN relaxation in a fixed cell, 3 runs (spin-polarised, cell with vacuum): from 14 min (64 atoms, 20 k-points, 6 steps) to 26 min (128 atoms, 12 k-points, 8 steps) on 16 vCPUs (Intel Xeon), summing to 55 min.", "r²SCAN relaxation in a fixed cell, 3 runs (128 atoms, 16 k-points, spin-polarised, cell with vacuum): from 23 min (9 steps) to 38 min (7 steps) on 32 vCPUs (Intel Xeon), summing to 85 min.", "r²SCAN single point, 6 runs (spin-polarised): from 6.0 min (64 atoms, 245 k-points) to 16 min (64 atoms, 240 k-points) on 16 vCPUs, summing to 56 min.", "r²SCAN single point, 3 runs (128 atoms, 30 k-points, spin-polarised, cell with vacuum): 21 to 24 min each on 32 vCPUs (Intel Xeon), summing to 66 min.", "r²SCAN single point with band energies, 3 runs (spin-polarised, cell with vacuum): from 7.0 min (128 atoms, 20 k-points, bands at 14 k-points) to 21 min (64 atoms, 35 k-points, bands at 17 k-points) on 16 vCPUs, summing to 43 min.", "r²SCAN single point with band energies (128 atoms, 30 k-points, bands at 14 k-points, spin-polarised, cell with vacuum): 31 min on 32 vCPUs (Intel Xeon).", "Together these used 140 vCPU-hours.", "These runs were for 6 cuts of its faces together."]}}